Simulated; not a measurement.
{"formula": "CsGdMgTe3", "space_group": "Cmcm", "property": "altermagnetism and spin splitting", "method": {"name": "r²SCAN+rVV10", "program": "dft", "known_error": "Its classing of a given order agreed with a second analysis for all 137 antiferromagnets in our tests, so it is as sure as the calculated order and structure."}, "notes": ["The values leave out spin–orbit coupling.", "The remaining notes are on the crystal's structure and ground state.", "The gap in r²SCAN+rVV10 is typically 20 to 30% too narrow, by our tests.", "With spin–orbit coupling a gap in r²SCAN+rVV10 is usually too narrow, so it needn't be nearer the real one than the gap without.", "r²SCAN+rVV10 can choose the wrong magnetic order, or give one to a crystal that really has none."], "caution": "The crystal's structure or ground state is in some doubt; see the notes after the results.", "values": {"is_altermagnet": false, "largest_spin_moment_within_a_sphere_μB": 7.03, "best_other_order_less_best_altermagnet_meV_per_magnetic_atom": -1.0}, "structure": {"cell": {"a": 4.534, "b": 16.693, "c": 11.898}, "sites": [["Cs", "4c", 0, 0.2558, 0.25], ["Gd", "4a", 0, 0, 0], ["Mg", "4c", 0, 0.5395, 0.25], ["Te", "4c", 0, 0.9397, 0.25], ["Te", "8f", 0, 0.3758, 0.5515]], "relaxed_in": "r²SCAN+rVV10", "starting_structure": "a calculated one, made by putting other elements into a structure from the Materials Project or the Crystallography Open Database and relaxing it with the learned potential PET-OMat"}, "ground_state": {"method": "r²SCAN+rVV10", "program": "dft", "energy_above_hull_meV_per_atom": 0, "magnetic_order": "antiferromagnetic"}, "notes_on_the_results": {"notes": ["In the calculated order, spins are opposed in all of the Gd–Gd pairs at 4.53 Å and in all at 5.95 Å. The real crystal's pattern can be another.", "It isn't an altermagnet, since a translation takes one spin's atoms to the other's, which makes the two spins' bands the same at every k-point. Of the orders that were searched, the best altermagnet lies 1 meV per Gd higher. That compares the best order of each sort on the structure and k-points of the search's rougher runs, and so leaves out what each gains by relaxing.", "The remaining notes are on the crystal's structure and ground state.", "The ground state's band edges weren't searched for again with spin–orbit coupling, so its gap with that may be too wide."]}}